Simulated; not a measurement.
{"formula": "GaTa(PO4)2(SO4)", "space_group": "Cc", "property": "effective masses", "method": {"name": "r²SCAN without spin–orbit coupling or phonons, as the bare bands' conductivity masses, averaged over each edge's carriers at 300 K", "program": "The DFT code and BoltzTraP2 26.3.1"}, "notes": ["A carrier's mass is the harmonic mean over directions.", "The distance to the next band is the least at one k-point, among the states within 0.1 eV of the edge.", "Spin–orbit coupling on its heavy atoms can change the masses markedly.", "Values are capped at 50 mₑ. A heavier mass is only rough, and the interpolation's noise can make it far too light.", "Coordinates of k are in the reciprocal axes of the conventional cell.", "The remaining notes are on the crystal's structure and ground state.", "In a wide-gap oxide of Ti, V, Nb, Ta, Mo or W, the gap in r²SCAN is typically 0 to 15% below the measured edge of absorption, by our tests."], "caution": "Some of these results are doubtful; see the notes after them.", "structure": {"cell": {"a": 14.775, "b": 8.542, "c": 8.824, "beta": 124.33}, "sites": [["Ga", "4a", -0.0072, 0.2483, -0.0009], ["Ta", "4a", 0.215, 0.2583, 0.6424], ["P", "4a", 0.0943, 0.4707, 0.8118], ["P", "4a", 0.4628, 0.408, 0.8044], ["S", "4a", 0.2521, 0.1069, 0.3246], ["O", "4a", 0.0398, 0.3662, 0.8717], ["O", "4a", 0.0169, 0.4281, 0.1505], ["O", "4a", 0.0699, 0.1697, 0.4669], ["O", "4a", 0.1487, 0.1712, 0.1773], ["O", "4a", 0.1832, 0.4263, 0.4755], ["O", "4a", 0.1653, 0.369, 0.7677], ["O", "4a", 0.2683, 0.1278, 0.5055], ["O", "4a", 0.2526, 0.0671, 0.8027], ["O", "4a", 0.3408, 0.1749, 0.3207], ["O", "4a", 0.3662, 0.3262, 0.8005], ["O", "4a", 0.4633, 0.4199, 0.3367], ["O", "4a", 0.448, 0.3764, 0.6239]], "relaxed_in": "r²SCAN", "starting_structure": "a calculated one from the Materials Project"}, "values": {"electron_mass_mₑ": 4.5, "electron_masses_by_direction_mₑ": {"along c": 2.6, "along b": 4.0, "normal to the bc plane": 39}, "electron_density_of_states_mass_mₑ": 4.8, "effective_density_of_conduction_states_at_300_K_per_cm3": 2.7e+20, "conduction_bottom_at": "zone-boundary point k = (1, 0, 0)", "distance_to_the_next_conduction_band_eV": 0.07, "hole_mass_mₑ": 5.4, "hole_masses_by_direction_mₑ": {"along c": 3.5, "along b": 3.9, "normal to the bc plane": "over 50"}, "hole_density_of_states_mass_mₑ": 7.8, "effective_density_of_valence_states_at_300_K_per_cm3": 5.4e+20, "valence_top_at": "Γ", "distance_to_the_next_valence_band_eV": 0.07}, "ground_state": {"method": "r²SCAN", "program": "dft", "energy_above_hull_meV_per_atom": 10, "magnetic_order": "none"}, "notes_on_the_results": {"notes": ["The valence band comes within 0.02 eV of its top at the zone-boundary point k = (1, 0, 0) too.", "Holes, whose edge lies at Γ: 3.51 mₑ along c, 3.86 along b and 99 normal to the bc plane, with a harmonic mean of 5.42. Their band comes within 0.02 eV of that edge at the zone-boundary point k = (1, 0, 0), where the gap counts as direct. Their density-of-states mass, with all bands and valleys, is 7.75 mₑ. At the edge's own wavevector, the next band lies 0.23 eV lower. Among the states within 0.1 eV of the edge, that vertical distance falls to about 0.07 eV."], "on_the_method": {"known_error": "We have no test on bands as narrow as its electrons' and holes', whose masses depend strongly on the functional, and whose real carriers often hop as small polarons."}}, "run_times": {"this_property": ["r²SCAN single point with band energies, 5 runs (34 atoms, 24 k-points): from 25 s (bands at 39 k-points) to 2.5 min (bands at 320 k-points) on 16 vCPUs (AMD EPYC), summing to 7.8 min.", "BoltzTraP2, band interpolation and Boltzmann transport (34 atoms, 12 bands, 414 irreducible k-points): 6 s on 4 vCPUs (AMD EPYC).", "Together these used 2.1 vCPU-hours."]}}